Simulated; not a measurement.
{"material": "amorphous SiO₂/largely crystalline HfO₂ with an oxide layer of Ho", "family": "dipole layers between amorphous silica and largely crystalline hafnia", "design": {"dopant": "Ho", "codopant": null, "share": 50}, "added_cations_1e14_per_cm2": {"Ho": 7.26}, "method": "Learned potentials made this structure. NEP89 quenched the two films, and PET-MAD relaxed them, and then, with every mass set to 25 u, melted the middle of the stack at 5000 K, held it at 3200 K for 4.5 ps, cooled it to 1400 K in 9 ps and then to 100 K, and relaxed it. r²SCAN in our DFT code at 500 eV (PAW, Γ point, dipole correction) then relaxed it for up to 12 steps, towards 0.12 eV/Å. Atoms tagged 0 stayed where the potentials put them, and those tagged 2 moved as one body. The undoped stacks' and crystalline oxides' values were calculated beforehand in our DFT code, with the same PAW files. A threshold shift is the vacuum step of a blank, which is the same stack with a layer of HfO₂, less this stack's. The learned potential is poor for open 4f shells, so it melted Y in place of Ho, and only the DFT relaxation tells the two apart. There Ho is trivalent, with its 4f electrons held in the core, so their levels are left out of the gap.", "check_against_measurements": "This method missed its check: for six elements, differences between mean shifts were 0.32 V off, where 0.25 was allowed and predicting no change gives 0.44. That supports a large change's direction, and not its size. The other quantities are unchecked. No measured shift was compared for Ho.", "limits": "There is no silicon channel, gate metal or fixed charge, and the layer was put at the interface by hand. The potentials have no explicit long-range electrostatics. PET-MAD's energies favour large dipoles more than r²SCAN's do, so it probably exaggerates differences between layers. The slab's free faces can set its gap. The melt's height is fixed by an assumed volume for each oxide, which the added thickness mostly repeats.", "note": "This is one small glass. Its step scatters from glass to glass by 0.6 to 1.2 V, depending on the layer, so only the mean of many is a prediction. A state's shares are as our DFT code divides it among the atoms, and another division would give other shares.", "caution": "Some of these results are doubtful; see the notes after them.", "zero_of_the_shifts": "The blank only adds HfO₂ to HfO₂, which should shift nothing, yet its vacuum step lies 0.26 ± 0.05 V from that of the stack with no layer, for an unknown cause. So the zero of these shifts is unsure by about that much, and those from the blank were mostly more negative than the measured ones.", "threshold_shift_of_all_cells_V": {"mean": -0.288, "standard_error": 0.065, "cells": 128, "mean_from_the_stack_with_no_layer": -0.023}, "r2SCAN": {"vacuum_step_hafnia_less_silica_eV": -2.02, "slab_gap_eV": 3.713, "highest_filled_state_shares": {"O": 0.94, "Si": 0.02, "Hf": 0.02, "Ho": 0.02}, "lowest_empty_state_shares": {"O": 0.39, "Si": 0.0, "Hf": 0.61, "Ho": 0.0}, "threshold_shift_V": 1.021, "largest_force_left_eV_per_angstrom": 0.077, "dopants": {"Ho": {"effective_coordination_number": 5.02, "oxygen_bond_angstrom": 2.231, "share_of_its_oxygens_on_Si": 0.5, "share_of_its_oxygens_on_Hf": 0.5}}, "Si_O_Si_bridges": 40, "oxygens_on_one_Si": 16, "O_O_bonds": 0}, "structure_from_the_learned_potentials": {"cell_angstrom": [10.5, 10.5, 29.0], "elements": "O O Si Si Si Si O Si O O O Si O O O O O O O O Si Si Si Si O O O O O O O Si O O O O O O Si O Si O O O Si Si Si Si O O Si Si Si O O O Si O O O O O O Si Si Si O O O O O O Hf O O O Hf O Hf O O Hf Hf O Hf O O O O Hf O Hf Hf O O O O O O O O O O O O O O O O Hf O O Hf Hf O Hf O O O O Hf Hf Hf O Hf Hf Hf Hf O O O O O O Hf O O O O Hf Hf O O Hf O Ho Ho O O Ho Ho O Ho O Ho O O Ho O O O Ho O O", "tags": "01000011111001110101001001000010001001101101101111101111101100010011000011211122222122212221112211222121211111121222211212121221121122211211212111111111111111111111", "positions_angstrom": [[1.488, 1.186, 6.836], [3.258, 1.1, 9.997], [5.208, 3.607, 6.18], [2.001, 6.512, 8.401], [0.108, 1.765, 7.531], [2.524, 10.424, 6.61], [8.916, 2.54, 10.859], [7.009, 9.629, 13.751], [4.778, 2.903, 11.781], [2.969, 0.052, 12.392], [6.13, 8.372, 14.477], [10.142, 4.735, 7.831], [2.964, 9.984, 8.129], [9.068, 0.015, 10.46], [4.952, 9.635, 9.99], [9.482, 0.318, 16.134], [0.076, 7.246, 5.037], [4.17, 10.111, 15.253], [6.92, 10.474, 6.049], [6.15, 9.914, 12.342], [5.449, 0.636, 6.383], [6.545, 5.991, 6.322], [4.716, 4.491, 11.744], [3.738, 6.014, 6.045], [5.057, 3.62, 7.797], [6.862, 3.89, 9.692], [7.717, 6.801, 5.566], [5.443, 2.107, 5.703], [2.614, 6.814, 5.213], [1.752, 9.341, 5.678], [1.953, 7.198, 9.861], [5.653, 4.68, 8.86], [9.348, 0.839, 7.021], [1.266, 7.563, 7.405], [1.458, 9.692, 10.311], [9.539, 5.99, 7.01], [3.376, 6.123, 7.63], [4.79, 7.73, 11.766], [8.32, 3.975, 10.384], [9.103, 8.836, 6.152], [5.747, 8.82, 11.137], [0.17, 1.7, 9.102], [10.342, 3.314, 7.05], [1.476, 1.672, 15.908], [7.484, 4.727, 13.284], [9.23, 7.217, 5.966], [2.153, 0.458, 11.084], [0.095, 1.421, 16.628], [4.733, 5.086, 10.164], [9.263, 4.558, 9.198], [9.97, 1.37, 10.522], [4.172, 0.146, 9.008], [4.702, 8.604, 15.363], [8.292, 4.811, 11.818], [9.818, 8.166, 9.71], [0.801, 1.342, 11.463], [0.781, 8.248, 10.431], [7.96, 9.428, 8.246], [6.705, 0.55, 14.458], [7.265, 8.459, 10.56], [6.523, 4.466, 5.754], [3.907, 4.44, 5.617], [3.986, 0.092, 5.863], [8.499, 9.156, 9.756], [1.427, 7.761, 5.788], [8.323, 10.082, 6.819], [5.908, 4.976, 12.864], [3.483, 5.163, 12.602], [5.176, 6.732, 5.855], [1.083, 5.178, 8.441], [6.45, 5.825, 7.973], [5.37, 0.556, 8.002], [7.323, 1.759, 19.75], [4.18, 5.202, 18.54], [7.535, 4.316, 22.141], [9.401, 7.338, 16.124], [6.272, 9.474, 18.178], [9.631, 2.76, 16.772], [7.536, 8.096, 23.52], [0.54, 6.85, 21.938], [4.036, 4.321, 22.15], [5.786, 5.432, 22.424], [4.034, 8.099, 23.526], [0.531, 0.68, 18.098], [5.786, 0.188, 22.433], [0.536, 4.32, 22.15], [9.285, 1.55, 23.913], [0.539, 3.476, 19.174], [2.284, 1.555, 23.92], [4.035, 2.851, 23.544], [5.786, 1.552, 23.91], [0.717, 6.927, 19.878], [7.445, 6.972, 19.824], [5.498, 2.827, 19.628], [2.286, 9.248, 23.957], [2.285, 4.0, 23.963], [3.007, 2.507, 18.471], [5.686, 2.907, 16.816], [9.282, 3.996, 23.962], [0.538, 9.574, 22.14], [4.028, 1.602, 21.957], [0.771, 5.881, 18.073], [2.284, 6.805, 23.904], [2.211, 0.497, 20.261], [7.534, 1.598, 21.955], [9.319, 5.971, 20.171], [7.552, 6.037, 17.96], [5.893, 5.675, 20.292], [8.046, 8.714, 19.02], [5.976, 4.368, 18.103], [7.134, 0.818, 17.999], [4.024, 6.85, 21.94], [9.556, 9.064, 17.258], [0.537, 8.098, 23.525], [5.788, 9.244, 23.952], [2.286, 0.194, 22.438], [7.536, 9.57, 22.134], [2.375, 8.193, 20.269], [8.482, 9.083, 13.606], [4.034, 9.575, 22.14], [2.13, 9.34, 18.533], [0.535, 2.851, 23.545], [4.117, 1.382, 19.768], [9.287, 6.8, 23.892], [0.518, 1.644, 19.84], [9.286, 5.431, 22.424], [2.285, 5.438, 22.429], [4.01, 6.89, 19.749], [5.846, 0.314, 20.272], [5.789, 3.997, 23.963], [5.915, 5.497, 16.152], [1.199, 6.683, 14.204], [5.784, 6.803, 23.891], [0.537, 1.602, 21.958], [7.535, 2.849, 23.541], [2.287, 5.543, 20.247], [9.214, 0.941, 20.252], [9.284, 9.241, 23.95], [0.156, 8.623, 19.035], [7.224, 7.036, 15.969], [9.287, 0.188, 22.433], [1.137, 8.975, 16.761], [7.534, 6.844, 21.936], [2.343, 4.403, 18.323], [7.585, 8.982, 16.649], [9.451, 4.603, 18.058], [9.764, 7.347, 13.646], [2.65, 4.76, 16.391], [5.628, 8.094, 19.564], [4.32, 4.659, 14.847], [4.704, 1.193, 13.059], [7.967, 6.065, 14.165], [1.796, 6.927, 16.198], [7.632, 3.434, 14.213], [7.565, 1.956, 15.866], [5.335, 8.186, 16.811], [4.111, 2.563, 14.597], [2.829, 7.243, 12.695], [4.023, 10.454, 18.258], [0.679, 7.81, 11.965], [3.046, 7.62, 18.029], [3.559, 1.491, 16.34], [3.684, 7.436, 14.851], [7.784, 3.504, 18.853]]}, "structure_after_r2SCAN": {"cell_angstrom": [10.5, 10.5, 29.0], "elements": "O O Si Si Si Si O Si O O O Si O O O O O O O O Si Si Si Si O O O O O O O Si O O O O O O Si O Si O O O Si Si Si Si O O Si Si Si O O O Si O O O O O O Si Si Si O O O O O O Hf O O O Hf O Hf O O Hf Hf O Hf O O O O Hf O Hf Hf O O O O O O O O O O O O O O O O Hf O O Hf Hf O Hf O O O O Hf Hf Hf O Hf Hf Hf Hf O O O O O O Hf O O O O Hf Hf O O Hf O Ho Ho O O Ho Ho O Ho O Ho O O Ho O O O Ho O O", "tags": "01000011111001110101001001000010001001101101101111101111101100010011000011211122222122212221112211222121211111121222211212121221121122211211212111111111111111111111", "positions_angstrom": [[1.488, 1.186, 6.836], [3.281, 1.122, 9.99], [5.208, 3.607, 6.18], [2.001, 6.512, 8.401], [0.108, 1.765, 7.531], [2.524, 10.424, 6.61], [8.885, 2.527, 10.849], [7.123, 9.751, 13.523], [4.801, 2.936, 11.609], [2.987, 0.046, 12.324], [6.209, 8.512, 14.237], [10.142, 4.735, 7.831], [2.964, 9.984, 8.129], [9.064, -0.003, 10.454], [4.926, 9.568, 9.924], [9.597, 0.484, 15.829], [0.076, 7.246, 5.037], [4.299, 10.284, 14.999], [6.92, 10.474, 6.049], [6.204, 9.988, 12.147], [5.449, 0.636, 6.383], [6.545, 5.991, 6.322], [4.731, 4.52, 11.644], [3.738, 6.014, 6.045], [5.057, 3.62, 7.797], [6.844, 3.893, 9.708], [7.717, 6.801, 5.566], [5.443, 2.107, 5.703], [2.614, 6.814, 5.213], [1.752, 9.341, 5.678], [1.977, 7.223, 9.854], [5.653, 4.68, 8.86], [9.348, 0.839, 7.021], [1.266, 7.563, 7.405], [1.449, 9.759, 10.197], [9.539, 5.99, 7.01], [3.376, 6.123, 7.63], [4.85, 7.713, 11.726], [8.325, 3.968, 10.344], [9.103, 8.836, 6.152], [5.777, 8.795, 11.053], [0.156, 1.703, 9.104], [10.342, 3.314, 7.05], [1.597, 1.806, 15.537], [7.538, 4.852, 13.134], [9.23, 7.217, 5.966], [2.142, 0.477, 11.044], [0.225, 1.586, 16.281], [4.708, 5.154, 10.1], [9.252, 4.538, 9.165], [9.953, 1.363, 10.518], [4.172, 0.146, 9.008], [4.784, 8.762, 15.105], [8.37, 4.888, 11.708], [9.842, 8.162, 9.657], [0.785, 1.336, 11.462], [0.804, 8.31, 10.358], [7.96, 9.428, 8.246], [6.846, 0.69, 14.198], [7.287, 8.396, 10.501], [6.523, 4.466, 5.754], [3.907, 4.44, 5.617], [3.986, 0.092, 5.863], [8.516, 9.138, 9.733], [1.427, 7.761, 5.788], [8.323, 10.082, 6.819], [5.957, 5.011, 12.714], [3.526, 5.182, 12.539], [5.176, 6.732, 5.855], [1.083, 5.178, 8.441], [6.45, 5.825, 7.973], [5.37, 0.556, 8.002], [7.465, 1.956, 19.414], [4.298, 5.369, 18.253], [7.677, 4.523, 21.796], [9.497, 7.485, 15.851], [6.388, 9.664, 17.876], [9.777, 2.928, 16.454], [7.678, 8.304, 23.175], [0.682, 7.057, 21.594], [4.177, 4.529, 21.806], [5.928, 5.639, 22.079], [4.176, 8.307, 23.181], [0.689, 0.863, 17.755], [5.928, 0.395, 22.088], [0.678, 4.528, 21.805], [9.427, 1.758, 23.568], [0.632, 3.669, 18.858], [2.426, 1.763, 23.575], [4.177, 3.059, 23.199], [5.928, 1.76, 23.566], [0.841, 7.108, 19.536], [7.588, 7.15, 19.487], [5.637, 3.006, 19.308], [2.428, 9.455, 23.612], [2.427, 4.207, 23.618], [3.098, 2.67, 18.179], [5.757, 3.101, 16.511], [9.424, 4.203, 23.617], [0.68, 9.782, 21.796], [4.17, 1.81, 21.612], [0.9, 6.053, 17.748], [2.426, 7.012, 23.559], [2.349, 0.675, 19.929], [7.676, 1.805, 21.61], [9.459, 6.15, 19.834], [7.691, 6.202, 17.647], [6.038, 5.859, 19.956], [8.184, 8.887, 18.691], [6.1, 4.556, 17.79], [7.263, 1.006, 17.679], [4.165, 7.058, 21.595], [9.67, 9.225, 16.942], [0.679, 8.305, 23.18], [5.93, 9.451, 23.607], [2.428, 0.401, 22.093], [7.678, 9.778, 21.789], [2.506, 8.378, 19.935], [8.576, 9.156, 13.371], [4.176, 9.782, 21.796], [2.257, 9.513, 18.203], [0.677, 3.058, 23.2], [4.256, 1.563, 19.44], [9.429, 7.008, 23.547], [0.663, 1.831, 19.49], [9.427, 5.639, 22.079], [2.427, 5.645, 22.084], [4.149, 7.082, 19.412], [5.991, 0.5, 19.934], [5.93, 4.205, 23.618], [5.983, 5.687, 15.904], [1.262, 6.667, 14.009], [5.926, 7.011, 23.546], [0.679, 1.81, 21.613], [7.677, 3.056, 23.196], [2.415, 5.734, 19.925], [9.36, 1.135, 19.903], [9.426, 9.448, 23.605], [0.286, 8.808, 18.716], [7.301, 7.208, 15.709], [9.429, 0.395, 22.088], [1.248, 9.112, 16.444], [7.676, 7.052, 21.592], [2.463, 4.573, 18.035], [7.688, 9.175, 16.338], [9.586, 4.77, 17.694], [9.84, 7.41, 13.5], [2.774, 4.895, 16.12], [5.772, 8.278, 19.263], [4.445, 4.698, 14.662], [4.749, 1.219, 12.851], [7.999, 6.223, 13.948], [1.923, 7.063, 15.93], [7.735, 3.604, 14.099], [7.672, 2.078, 15.62], [5.434, 8.356, 16.552], [4.236, 2.631, 14.349], [2.853, 7.25, 12.532], [4.166, 10.641, 17.934], [0.732, 7.948, 11.904], [3.18, 7.802, 17.709], [3.639, 1.625, 16.068], [3.725, 7.632, 14.611], [7.926, 3.674, 18.484]]}, "notes_on_the_results": {"known_limit": "Where our DFT code holds a lanthanide's 4f shell in the core, it uses pslibrary's PAW files with an added f projector. That projector was set by agreement with VASP, so a repeat in VASP isn't wholly independent. "}, "run_times": ["melt and quench of 2 cells with the learned potential PET-MAD, 64 runs (164 atoms): 2,412 to 5,199 s each on 4 vCPUs (AMD EPYC, Intel Xeon).", "r²SCAN relaxation in our DFT code, 128 runs (164 atoms): 117 to 1,041 s each on 16 vCPUs (AMD EPYC, Intel Xeon).", "HSE06 single point in our DFT code, 4 runs (164 atoms): 493 to 879 s each on 16 vCPUs (AMD EPYC, Intel Xeon)."]}